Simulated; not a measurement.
{"formula": "K2Na(O2)2", "space_group": "Ibam", "property": "band gap", "method": {"name": "HSE06, without phonons or spin–orbit coupling", "program": "dft", "known_error": "We have no test on such magnets, and in our tests on 44 magnetic insulators of 3d metals HSE06 missed the measured gap by 0.7 eV on average."}, "notes": ["The remaining notes are on the crystal's structure and ground state.", "r²SCAN can give a metal moments that are too large, or that the real one lacks, and can choose the wrong order."], "caution": "The crystal's structure or ground state is in some doubt; see the notes after the results.", "structure": {"cell": {"a": 6.383, "b": 9.78, "c": 6.736}, "sites": [["K", "8g", 0, 0.3375, 0.25], ["Na", "4a", 0, 0, 0.25], ["O", "8j", 0.1613, 0.1378, 0], ["O", "8j", 0.2392, 0.5081, 0]], "relaxed_in": "r²SCAN", "starting_structure": "a calculated one from the Alexandria database"}, "values": {"band_gap_eV": 0.33, "gap_type": "direct", "valence_top_at": "Γ", "conduction_bottom_at": "Γ", "least_direct_gap_eV": 0.33, "sizes_of_the_largest_moments_within_atomic_spheres_μB": {"O": 0.2}}, "ground_state": {"method": "r²SCAN", "program": "dft", "energy_above_hull_meV_per_atom": 0, "band_gap_eV": 0.0, "magnetic_order": "ferromagnetic", "kind_of_order_is_decided_in_this_method": false}, "notes_on_the_results": {"notes": ["Both edges belong to the minority spin.", "The remaining notes are on the crystal's structure and ground state.", "The crystal's relaxation moved far from the starting structure.", "The crystal's relaxation began in space group Cc with 14 atoms in the primitive cell, and ended within 0.03 Å of the higher symmetry of space group Ibam.", "The magnetic order is undecided, since the lowest states are too close to rank with confidence.", "The crystal's O₂ or O₃ groups have unpaired electrons, which r²SCAN spreads into a band. The superoxides of K, Rb and Cs are really insulators (Kováčik et al., 2012, arXiv:1206.1423), and this crystal may well be one too."]}, "run_times": {"this_property": ["HSE06 single point with band energies, 2 runs (14 atoms, 75 k-points, spin-polarised): 77 s (bands at 9 k-points) and 79 s (bands at 5 k-points) on 16 vCPUs (AMD EPYC)."]}}